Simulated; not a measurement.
{"formula": "LaMg2Co", "space_group": "Cmcm", "property": "magnetic ground state among collinear orders", "method": {"name": "r²SCAN", "program": "dft", "known_error": "On metals of V to Ni other than oxides and halides in our tests, it told rightly whether a magnet has a net moment or is an antiferromagnet in 82 of 96, made strong magnets' net moments 14% too large on average, and gave moments to 13 of 22 that have no magnetic order. Its competing phases and elements may have used any of our builds. Put on one zero, their energies agreed within 0.13 meV per atom in nine of ten, but about one magnetic run in fifty ended in another state."}, "notes": ["The moments are spins alone, and a site's is that within a sphere whose radius is about 0.4 of its atom's shortest bond.", "r²SCAN puts the magnetic metals Cr, Fe and Co too low in energy beside many of their compounds, so one that has been made can seem unstable, most of all where that element is among its competing phases.", "Plain r²SCAN's moments in the antiferromagnetic metals that we tested were about right where the measured ones are large, but 1 to 2 μB too high where those are about 2 μB or less. Plain r²SCAN also gives moments, small or large, to many metals that have no magnetic order."], "caution": "Some of these results are doubtful; see the notes after them.", "values": {"magnetic_order": "antiferromagnetic", "kind_of_order_is_decided_in_this_method": true, "net_moment_μB_per_formula_unit": 0.0, "site_moments_μB": {"La": [0.08, -0.08], "Co": [1.55, -1.55]}, "list_of_orders": [{"order": "parallel spins", "energy_meV_per_magnetic_atom": 0}, {"order": "the ground state's order (spins opposed in none of the Co–Co pairs at 4.13 Å, half at 4.82 Å and none at 5.54 Å)", "energy_meV_per_magnetic_atom": 3.2}, {"order": "spins opposed in none of the Co–Co pairs at 4.13 Å, all at 4.82 Å and none at 5.54 Å", "energy_meV_per_magnetic_atom": 7.6}, {"order": "spins opposed in none of the Co–Co pairs at 4.13 Å, all at 4.82 Å and all at 5.54 Å", "energy_meV_per_magnetic_atom": 10.3}, {"order": "spins opposed in all of the Co–Co pairs at 4.13 Å, half at 4.82 Å and half at 5.54 Å", "energy_meV_per_magnetic_atom": 36}]}, "structure": {"cell": {"a": 4.042, "b": 10.354, "c": 8.775}, "sites": [["La", "4c", 0, 0.0612, 0.25], ["Mg", "8f", 0, 0.3455, 0.053], ["Co", "4c", 0, 0.7748, 0.25]], "relaxed_in": "r²SCAN", "starting_structure": "a calculated one from the Alexandria database"}, "ground_state": {"method": "r²SCAN", "program": "dft", "energy_above_hull_meV_per_atom": 107}, "notes_on_the_results": {"notes": ["By their coarse meshes of k-points, the list's energies can be several meV off.", "Spins are parallel out to 4.04 Å, and opposed in half of the Co–Co pairs at 4.86 Å and in none at 5.56 Å. The spins form (001) layers 4.4 Å apart, two up and two down.", "This is the lowest state found from 12 collinear starts. The list's distances and energies, per Co, are from rougher runs with fewer k-points, on the structure relaxed from parallel spins. With the two compared states relaxed and with the full k-points, this state lies 4.3 meV per Co below parallel spins. The list leaves out further states, from +16.8 up.", "In its magnetic order, a distortion shifts atoms by up to 0.01 Å, which is averaged out in the structure that is given."]}}